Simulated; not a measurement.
{"formula": "NaAg2", "space_group": "Fd-3m", "property": "orbital make-up of the electronic states", "method": {"name": "r²SCAN, with Löwdin's projections of the states", "program": "our DFT code", "known_error": "In our tests on 61 crystals, our DFT code and VASP agreed within 0.05 eV on a centre and 1 point on a share nine times in ten, but another choice of orbitals often changes a share by 10 to 60% of itself, and typically moves a centre by 0.1 eV, or by 0.3 for an early metal's d and 0.7 for a metal's p."}, "notes": ["Our DFT code projects the states on free atoms' orbitals, made orthogonal by Löwdin's method, and our own script averages over energy, so counts and shares are approximate.", "A shell's centre is the mean energy of the middle 80% of its filled states, over all its element's atoms, and its marks are the means around their 10% and 90% points. Its count includes its share of the bonds, so a formally empty shell has one too.", "Energies are from the Fermi level, and states are counted down to −12 eV. A shell may have gaps between its marks, so its centre is a mean and needn't be a level. Weight in a distant band can pull a mark far out, and the centre too.", "Densities of states are of both spins, and are converged to about 5%, except beside narrow peaks and in dips. Those at the Fermi level are averaged over about 0.1 eV, so beside a steep edge they take in its tail."], "caution": "Some of these results are doubtful; see the notes after them.", "structure": {"origin_choice": 2, "cell": {"a": 7.916}, "sites": [["Na", "8a", 0.125, 0.125, 0.125], ["Ag", "16d", 0.5, 0.5, 0.5]], "relaxed_in": "r²SCAN", "starting_structure": "a measured one from the Crystallography Open Database"}, "values": {"filled_shells": {"Ag 4d": {"electrons_per_atom": 9.9, "centre_eV": -4.8, "lower_mark_eV": -5.9, "upper_mark_eV": -3.8}}, "states_at_the_fermi_level_per_eV_per_atom": 0.27, "mean_states_per_eV_per_atom_in_ranges_from_the_fermi_level": {"−1.5 to 0 eV": 0.24, "−0.3 to 0 eV": 0.27, "0 to 0.3 eV": 0.3, "0 to 1.5 eV": 0.31}, "shares_at_the_fermi_level_percent": {"Ag 4d": 9, "the rest": 91}, "states_at_the_fermi_level_per_eV_per_atom_of_its_element": {"Ag 4d": 0.036}}, "ground_state": {"method": "r²SCAN", "program": "our DFT code", "energy_above_hull_meV_per_atom": 0, "magnetic_order": "none"}, "notes_on_the_results": {"notes": ["Within 1.5 eV of the Fermi level the density of states, per eV and atom and averaged over about 0.1 eV, is highest (0.41) at +1.25 eV. Within 1.5 eV of the Fermi level it is lowest (0.22) at the lower end of that range.", "The rest of the states lies in shells that aren't named, such as most elements' outer s, or in no orbital, as between the atoms. At the Fermi level it is so large that the named shells are a poor description. Most metals' empty p shells aren't projected on, so their neighbours' counts and shares take in part of that weight.", "The remaining notes are on the crystal's structure and ground state.", "Learned potentials relaxed some other structures of this formula and put them higher, and DFT didn't calculate them, so one may still be lower."]}, "run_times": {"this_property": ["Our DFT code, r²SCAN single point with density of states (6 atoms, 8×8×8 k-mesh, 15×15×15 k-mesh for the density of states): 17 s on 4 vCPUs (AMD EPYC)."]}}